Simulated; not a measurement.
{"material": "PdH on AlGaN₂(000-1)", "family": "contacts to nitride semiconductors", "design": {"semiconductor": "AlGaN2", "face": "(000-1)", "contact": "PdH"}, "name": "PdH on AlGaN₂(000-1)", "semiconductor": "AlGaN2", "semiconductor_face": "(000-1)", "contact": "PdH", "contact_structure": "relaxed from COD 1539199", "contact_space_group": "Fm-3m", "spin": "none, so any magnetic order is left out", "terminating_element": null, "segregated_element": null, "method": "Periodic cells of alternating semiconductor and contact, each with two interfaces and its own orientation of the contact, which takes the strain. The learned potential PET-MAD chose each cell's endings and arrangement. Our DFT code then relaxed all but the semiconductor's middle in r²SCAN (PAW, 480 eV). A barrier joins r²SCAN's Fermi level to the bulk's HSE06 band edges through the electrostatic potential in that middle, with spin–orbit coupling in the valence edge. It is the named face's, and the interface energy is the mean of that face's and the opposite one's. The interface energy is against the bulk semiconductor and the strained contact, whose strain energy is the learned potential's, at the chemical potentials given, which are in the middle of any range that is left free, and against the pure element for any added atoms. That with no reservoir has each cell at the potentials that favour it least, of those that the two crystals allow with the difference between the two mixed elements held as given. A relaxation has settled once its forces are under 0.12 eV/Å and the next step promises under 0.03 eV, or once they are under 0.35 eV/Å and two steps have gained under 0.03 eV.", "check_against_measurements": {"summary": "This method failed its comparison with measurements on such contacts. Against published electron barriers of 13 contacts on GaN and AlN, it was 1.16 eV off (root mean square), though studies of n-type and p-type layers differ by more than that among themselves. Within one study, the difference between two contacts was 1.00 eV off, which is worse than the 0.42 eV of predicting none. AlGaN₂, BN, most compounds and interface energies are unchecked. That comparison came before the search was made to favour stoichiometric faces, and a rerun of most of its cases was still worse than predicting none. The calculated gaps of GaN and AlN are 3.15 and 5.61 eV, against a measured 3.43 (Liu et al., MRS Proceedings) and 6.02 (Physical Review B 82, 075208, 2010). So these values are this method's, and aren't known to be a real contact's.", "properties": {}}, "notes": ["across this face the ordered alloy is a stack of pure planes, and each face is tried with only three of its four endings, so which parent compound's layer the contact meets, and a surplus of up to a plane, needn't be a preference", "on this polar face the barrier is rough, as the potential's slope in the semiconductor's middle is followed in a straight line to the face", "every interface is clean and at 0 K; the search lets the outer 3 to 4 Å of each crystal mix, which for a reactive metal can take up most or all of the contact, as that may be only 11 Å thick", "the search is short and can miss the lowest arrangement, and the barriers have no image lowering or band bending", "the k-mesh is shifted to leave out the zone's centre, so states at a band's very edge aren't sampled; a negative barrier means that the Fermi level lies in the band, and its size is rough", "VASP supplied the band edges' small steps from the k-mesh to the true extrema, and the spin–orbit shift", "the two mixed elements' chemical potentials differ as the energies of formation of AlN and GaN do, or as nearly as the contact allows", "in choosing the cells, any more or less N than a stoichiometric face has was priced at whichever end of the semiconductor's range of chemical potentials favours it least", "AlGaN₂ is an ordered crystal, which stands for the alloy with equal parts", "the search could add or remove outer atoms, so the element that meets the contact needn't be the one that usually ends this face"], "caution": "Some of these results are doubtful; see the notes after them.", "electron_barrier_eV": 1.4, "hole_barrier_eV": 2.78, "hse06_band_gap_eV": 4.18, "interface_energy_J_per_m2": 0.78, "interface_energy_with_no_reservoir_J_per_m2": 0.81, "values_are": "means over the cells", "cells_without_a_result": 0, "barrier_standard_error_eV": 0.55, "barrier_standard_error_is": "from these cells' scatter", "chemical_potentials_against_the_elements_eV": {"Al": -2.6, "Ga": -0.65, "N": -0.65, "Pd": -0.07, "H": -0.07}, "cells": [{"contact_face": "(111)", "contact_strains_percent": [-4.3, -4.3], "area_angstrom2": 60.0, "formula": "H45Al35Ga28N63Pd45", "electron_barrier_eV": -0.18, "hole_barrier_eV": 4.36, "interface_energy_J_per_m2": 0.41, "rough_electron_barrier_at_the_opposite_face_eV": 2.28, "k_mesh": [4, 4, 1], "largest_force_eV_per_angstrom": 0.068, "relaxation_settled": true, "thickest_mixed_layer_angstrom": 0.0, "contact_atoms": 90, "contact_atoms_over_3.6_angstrom_from_the_semiconductors": 56, "structure_from_the_learned_potential": {"lattice_angstrom": [[6.291, 5.448, 0.0], [-7.864, 2.724, 0.0], [-2.059, 1.869, 36.839]], "species": ["Pd", "Pd", "Pd", "Pd", "Pd", "Pd", "Pd", "Pd", "Pd", "H", "H", "H", "H", "H", "H", "H", "H", "Pd", "Pd", "Pd", "Pd", "Pd", "Pd", "Pd", "Pd", "Pd", "H", "Al", "Al", "Al", "Al", "Al", "Al", "Al", "N", "N", "N", "N", "N", "N", "N", "Ga", "Ga", "Ga", "Ga", "Ga", "Ga", "Ga", "N", "N", "N", "N", "N", "N", "N", "Al", "Al", "Al", "Al", "Al", "Al", "Al", "N", "N", "N", "N", "N", "N", "N", "Ga", "Ga", "Ga", "Ga", "Ga", "Ga", "Ga", "N", "N", "N", "N", "N", "N", "N", "Al", "Al", "Al", "Al", "Al", "Al", "Al", "N", "N", "N", "N", "N", "N", "N", "Ga", "Ga", "Ga", "Ga", "Ga", "Ga", "Ga", "N", "N", "N", "N", "N", "N", "N", "Al", "Al", "Al", "Al", "Al", "Al", "Al", "N", "N", "N", "N", "N", "N", "N", "Ga", "Ga", "Ga", "Ga", "Ga", "Ga", "Ga", "N", "N", "N", "N", "N", "N", "N", "Al", "Al", "Al", "Al", "Al", "Al", "Al", "N", "N", "N", "N", "N", "N", "N", "H", "H", "H", "H", "H", "H", "H", "H", "H", "H", "H", "H", "H", "H", "H", "Pd", "Pd", "Pd", "Pd", "Pd", "Pd", "Pd", "Pd", "Pd", "H", "H", "H", "Pd", "Pd", "Pd", "Pd", "Pd", "Pd", "Pd", "Pd", "Pd", "H", "H", "H", "H", "H", "H", "H", "H", "H", "Pd", "Pd", "Pd", "Pd", "Pd", "Pd", "Pd", "Pd", "Pd", "H", "H", "H", "H", "H", "H", "H", "H", "H"], "cartesian_positions_angstrom": [[3.146, 4.228, -15.427], [-1.021, 0.588, -15.398], [-2.078, 6.042, -15.397], [-3.652, 1.497, -15.331], [-6.275, 2.42, -15.256], [1.073, 2.408, -15.304], [-4.177, 4.231, -15.308], [-1.57, 3.312, -15.358], [0.544, 5.147, -15.287], [-2.625, 4.542, -14.332], [2.127, 5.478, -14.205], [0.607, 0.778, -14.098], [-0.395, 6.22, -13.826], [-2.07, 1.891, -13.727], [2.518, 2.648, -13.766], [-4.72, 2.7, -13.658], [0.011, 3.592, -13.56], [3.662, 5.718, -12.939], [-1.554, 7.528, -12.903], [-3.657, 5.7, -12.92], [1.602, 3.929, -12.798], [-0.503, 2.051, -12.802], [-1.076, 4.806, -12.806], [1.057, 6.616, -12.77], [-5.764, 3.912, -12.754], [-3.13, 2.999, -12.766], [4.716, 4.5, -12.179], [-4.713, 2.721, -10.532], [-1.569, 2.728, -10.527], [-0.001, 5.439, -10.528], [1.572, 2.721, -10.519], [0.002, 0.015, -10.481], [3.131, 5.437, -10.49], [-3.13, 5.436, -10.482], [-6.286, 3.627, -9.914], [1.572, 6.355, -9.918], [-3.145, 3.627, -9.911], [-1.582, 0.909, -9.918], [3.149, 3.622, -9.911], [-1.565, 6.359, -9.911], [0.002, 3.628, -9.904], [-1.574, 0.911, -7.931], [0.001, 3.63, -7.928], [3.144, 3.628, -7.928], [-1.568, 6.353, -7.927], [1.57, 6.355, -7.924], [-6.288, 3.632, -7.921], [-3.144, 3.628, -7.922], [3.146, 5.447, -7.285], [-0.002, -0.0, -7.285], [-3.145, 5.447, -7.283], [-4.718, 2.722, -7.279], [1.572, 2.722, -7.278], [-1.572, 2.723, -7.278], [0.001, 5.446, -7.277], [-4.717, 2.723, -5.375], [-3.144, 5.448, -5.379], [-1.571, 2.723, -5.376], [0.001, 5.447, -5.376], [0.0, -0.0, -5.38], [1.574, 2.723, -5.376], [3.147, 5.447, -5.38], [-6.291, 3.63, -4.813], [3.146, 3.631, -4.813], [-3.145, 3.631, -4.813], [-1.572, 6.355, -4.814], [-1.573, 0.906, -4.813], [0.0, 3.63, -4.812], [1.574, 6.354, -4.813], [-6.291, 3.632, -2.846], [3.145, 3.632, -2.846], [-3.145, 3.632, -2.846], [-1.573, 6.356, -2.846], [-1.573, 0.908, -2.846], [0.0, 3.632, -2.846], [1.573, 6.356, -2.846], [-4.718, 2.724, -2.178], [-3.145, 5.448, -2.178], [-1.573, 2.724, -2.178], [0.0, 5.448, -2.178], [0.0, 0.0, -2.178], [1.573, 2.724, -2.178], [3.145, 5.448, -2.178], [-4.718, 2.724, -0.286], [-3.145, 5.448, -0.286], [-1.573, 2.724, -0.286], [0.0, 5.448, -0.286], [0.0, 0.0, -0.286], [1.573, 2.724, -0.286], [3.145, 5.448, -0.286], [-6.291, 3.632, 0.286], [3.145, 3.632, 0.286], [-3.145, 3.632, 0.286], [-1.573, 6.356, 0.286], [-1.573, 0.908, 0.286], [0.0, 3.632, 0.286], [1.573, 6.356, 0.286], [-6.291, 3.632, 2.252], [3.145, 3.632, 2.252], [-3.145, 3.632, 2.252], [-1.573, 6.356, 2.252], [-1.573, 0.908, 2.252], [0.0, 3.632, 2.252], [1.573, 6.356, 2.252], [-4.718, 2.724, 2.919], [-3.145, 5.448, 2.919], [-1.573, 2.724, 2.919], [0.0, 5.448, 2.919], [0.0, 0.0, 2.919], [1.573, 2.724, 2.919], [3.145, 5.448, 2.919], [-4.717, 2.725, 4.799], [-3.145, 5.449, 4.798], [-1.572, 2.725, 4.799], [0.001, 5.449, 4.798], [0.001, 0.001, 4.799], [1.574, 2.724, 4.799], [3.146, 5.448, 4.798], [-6.291, 3.632, 5.399], [3.145, 3.632, 5.4], [-3.146, 3.633, 5.398], [-1.573, 6.356, 5.398], [-1.574, 0.908, 5.398], [0.0, 3.632, 5.398], [1.572, 6.356, 5.399], [-1.574, 6.357, 7.337], [-3.146, 3.635, 7.336], [1.572, 6.357, 7.337], [0.001, 3.633, 7.336], [-6.292, 3.634, 7.338], [-1.575, 0.909, 7.336], [3.145, 3.634, 7.338], [-1.573, 2.726, 8.037], [-4.718, 2.725, 8.037], [-0.003, 0.001, 8.038], [-0.002, 5.449, 8.04], [-3.147, 5.45, 8.044], [1.573, 2.726, 8.044], [3.144, 5.449, 8.044], [-1.572, 2.726, 9.898], [-4.719, 2.725, 9.899], [-0.002, 0.001, 9.9], [-0.001, 5.449, 9.903], [-3.145, 5.451, 9.907], [1.574, 2.724, 9.908], [3.144, 5.45, 9.907], [-1.575, 0.912, 10.475], [-6.293, 3.629, 10.473], [-3.145, 3.632, 10.475], [-0.002, 3.632, 10.479], [-1.572, 6.358, 10.484], [1.569, 6.358, 10.48], [3.145, 3.634, 10.495], [-1.576, 0.919, 11.51], [-6.298, 3.621, 11.508], [-3.137, 3.627, 11.508], [-0.005, 3.621, 11.512], [-1.569, 6.362, 11.518], [1.569, 6.362, 11.515], [3.148, 3.634, 11.53], [1.222, 1.929, 13.202], [5.368, 5.367, 13.238], [-1.47, 2.855, 13.226], [2.69, 6.342, 13.292], [-4.11, 3.755, 13.292], [0.656, 4.57, 13.322], [0.083, 7.292, 13.3], [-2.052, 5.463, 13.355], [-0.404, 1.555, 13.932], [3.768, 5.144, 14.08], [1.693, 3.378, 14.124], [-5.67, 3.363, 14.089], [-3.06, 2.479, 14.069], [-3.572, 5.191, 14.209], [-1.468, 6.988, 14.165], [-0.945, 4.278, 14.148], [1.146, 6.096, 14.153], [-1.948, 1.264, 14.869], [3.296, 3.705, 15.496], [1.152, 1.849, 15.69], [-0.432, 5.802, 16.522], [-3.035, 6.713, 16.586], [-2.517, 3.992, 16.585], [2.191, 4.902, 16.506], [-5.144, 4.885, 16.541], [-4.629, 2.169, 16.497], [0.088, 3.081, 16.568], [-7.251, 3.071, 16.525], [-2.009, 1.264, 16.657], [1.14, 6.105, 17.572], [-1.449, 6.89, 17.657], [-0.972, 4.284, 17.572], [3.697, 5.147, 17.839], [-3.445, 5.099, 17.788], [-3.134, 2.517, 17.562], [1.711, 3.624, 17.879], [-5.533, 3.218, 17.733], [-0.398, 1.564, 17.506], [-2.019, 5.553, 19.079], [3.212, 3.724, 18.969], [-4.13, 3.725, 18.975], [0.596, 4.636, 18.96], [1.123, 1.916, 19.12], [-6.224, 1.912, 18.948], [-1.492, 2.828, 19.075], [-0.974, 0.101, 19.072], [-3.603, 0.998, 18.982], [-0.548, 5.742, 20.473], [-3.002, 6.613, 20.451], [-2.45, 3.9, 20.386], [2.129, 4.861, 20.54], [-5.228, 4.811, 20.36], [-4.634, 2.174, 20.539], [-0.042, 2.865, 20.259], [-7.234, 3.081, 19.976], [-2.144, 1.188, 20.231]]}, "structure_relaxed_in_r2scan": {"lattice_angstrom": [[6.291, 5.448, 0.0], [-7.864, 2.724, 0.0], [-2.751, 1.776, 36.979]], "species": ["Pd", "Pd", "Pd", "Pd", "Pd", "Pd", "Pd", "Pd", "Pd", "H", "H", "H", "H", "H", "H", "H", "H", "Pd", "Pd", "Pd", "Pd", "Pd", "Pd", "Pd", "Pd", "Pd", "H", "Al", "Al", "Al", "Al", "Al", "Al", "Al", "N", "N", "N", "N", "N", "N", "N", "Ga", "Ga", "Ga", "Ga", "Ga", "Ga", "Ga", "N", "N", "N", "N", "N", "N", "N", "Al", "Al", "Al", "Al", "Al", "Al", "Al", "N", "N", "N", "N", "N", "N", "N", "Ga", "Ga", "Ga", "Ga", "Ga", "Ga", "Ga", "N", "N", "N", "N", "N", "N", "N", "Al", "Al", "Al", "Al", "Al", "Al", "Al", "N", "N", "N", "N", "N", "N", "N", "Ga", "Ga", "Ga", "Ga", "Ga", "Ga", "Ga", "N", "N", "N", "N", "N", "N", "N", "Al", "Al", "Al", "Al", "Al", "Al", "Al", "N", "N", "N", "N", "N", "N", "N", "Ga", "Ga", "Ga", "Ga", "Ga", "Ga", "Ga", "N", "N", "N", "N", "N", "N", "N", "Al", "Al", "Al", "Al", "Al", "Al", "Al", "N", "N", "N", "N", "N", "N", "N", "H", "H", "H", "H", "H", "H", "H", "H", "H", "H", "H", "H", "H", "H", "H", "Pd", "Pd", "Pd", "Pd", "Pd", "Pd", "Pd", "Pd", "Pd", "H", "H", "H", "Pd", "Pd", "Pd", "Pd", "Pd", "Pd", "Pd", "Pd", "Pd", "H", "H", "H", "H", "H", "H", "H", "H", "H", "Pd", "Pd", "Pd", "Pd", "Pd", "Pd", "Pd", "Pd", "Pd", "H", "H", "H", "H", "H", "H", "H", "H", "H"], "cartesian_positions_angstrom": [[3.224, 4.198, -15.785], [-0.914, 0.58, -15.383], [-1.962, 6.021, -15.359], [-3.582, 1.472, -15.803], [-6.084, 2.41, -15.046], [1.242, 2.414, -15.03], [-4.091, 4.208, -15.809], [-1.461, 3.296, -15.33], [0.668, 5.121, -15.017], [-2.591, 4.57, -14.349], [2.346, 5.435, -14.624], [0.559, 0.871, -14.267], [-0.378, 6.322, -14.027], [-2.099, 1.876, -13.9], [2.432, 2.598, -13.682], [-4.854, 2.692, -13.755], [-0.045, 3.597, -13.241], [3.544, 5.693, -13.152], [-1.666, 7.506, -12.886], [-3.757, 5.67, -13.116], [1.551, 3.937, -12.643], [-0.63, 2.025, -12.793], [-1.197, 4.804, -12.734], [0.961, 6.611, -12.62], [-5.861, 3.884, -12.576], [-3.27, 2.967, -13.029], [4.574, 4.509, -12.322], [-4.724, 2.719, -10.531], [-1.565, 2.744, -10.556], [-0.014, 5.427, -10.52], [1.563, 2.725, -10.468], [-0.0, 0.01, -10.506], [3.113, 5.444, -10.571], [-3.13, 5.431, -10.58], [-6.3, 3.627, -9.868], [1.572, 6.351, -9.891], [-3.149, 3.628, -9.929], [-1.596, 0.909, -9.936], [3.165, 3.63, -9.921], [-1.584, 6.357, -9.899], [-0.008, 3.625, -9.854], [-1.585, 0.911, -7.972], [-0.007, 3.632, -7.921], [3.154, 3.634, -7.962], [-1.58, 6.354, -7.95], [1.57, 6.353, -7.939], [-6.294, 3.631, -7.917], [-3.147, 3.632, -7.963], [3.146, 5.445, -7.271], [-0.014, 0.002, -7.27], [-3.148, 5.442, -7.27], [-4.715, 2.723, -7.266], [1.58, 2.73, -7.264], [-1.584, 2.718, -7.267], [-0.006, 5.454, -7.26], [-4.717, 2.724, -5.384], [-3.148, 5.446, -5.388], [-1.578, 2.722, -5.386], [-0.003, 5.451, -5.381], [-0.007, 0.0, -5.387], [1.575, 2.726, -5.383], [3.145, 5.447, -5.388], [-6.293, 3.631, -4.797], [3.146, 3.632, -4.793], [-3.147, 3.632, -4.793], [-1.576, 6.357, -4.794], [-1.576, 0.908, -4.793], [-0.003, 3.631, -4.796], [1.573, 6.355, -4.794], [-6.291, 3.632, -2.846], [3.145, 3.632, -2.846], [-3.145, 3.632, -2.846], [-1.573, 6.356, -2.846], [-1.573, 0.908, -2.846], [0.0, 3.632, -2.846], [1.573, 6.356, -2.846], [-4.718, 2.724, -2.178], [-3.145, 5.448, -2.178], [-1.573, 2.724, -2.178], [0.0, 5.448, -2.178], [0.0, 0.0, -2.178], [1.573, 2.724, -2.178], [3.145, 5.448, -2.178], [-4.718, 2.724, -0.286], [-3.145, 5.448, -0.286], [-1.573, 2.724, -0.286], [0.0, 5.448, -0.286], [0.0, 0.0, -0.286], [1.573, 2.724, -0.286], [3.145, 5.448, -0.286], [-6.291, 3.632, 0.286], [3.145, 3.632, 0.286], [-3.145, 3.632, 0.286], [-1.573, 6.356, 0.286], [-1.573, 0.908, 0.286], [0.0, 3.632, 0.286], [1.573, 6.356, 0.286], [-6.291, 3.632, 2.252], [3.145, 3.632, 2.252], [-3.145, 3.632, 2.252], [-1.573, 6.356, 2.252], [-1.573, 0.908, 2.252], [0.0, 3.632, 2.252], [1.573, 6.356, 2.252], [-4.718, 2.724, 2.919], [-3.145, 5.448, 2.919], [-1.573, 2.724, 2.919], [0.0, 5.448, 2.919], [0.0, 0.0, 2.919], [1.573, 2.724, 2.919], [3.145, 5.448, 2.919], [-4.717, 2.723, 4.803], [-3.144, 5.447, 4.803], [-1.571, 2.722, 4.804], [0.0, 5.446, 4.805], [0.001, -0.002, 4.805], [1.574, 2.722, 4.804], [3.146, 5.446, 4.802], [-6.289, 3.63, 5.394], [3.147, 3.63, 5.394], [-3.144, 3.631, 5.392], [-1.573, 6.354, 5.395], [-1.573, 0.906, 5.393], [0.002, 3.629, 5.395], [1.575, 6.354, 5.393], [-1.573, 6.353, 7.347], [-3.144, 3.63, 7.34], [1.578, 6.351, 7.342], [0.004, 3.628, 7.346], [-6.286, 3.629, 7.346], [-1.573, 0.904, 7.342], [3.148, 3.627, 7.344], [-1.575, 2.721, 8.022], [-4.711, 2.718, 8.026], [0.0, -0.0, 8.018], [0.005, 5.447, 8.018], [-3.147, 5.442, 8.033], [1.579, 2.72, 8.03], [3.148, 5.441, 8.033], [-1.568, 2.722, 9.906], [-4.713, 2.714, 9.911], [0.002, -0.002, 9.904], [0.004, 5.445, 9.903], [-3.141, 5.442, 9.92], [1.579, 2.718, 9.919], [3.147, 5.439, 9.919], [-1.575, 0.907, 10.438], [-6.283, 3.621, 10.425], [-3.142, 3.624, 10.465], [0.005, 3.629, 10.417], [-1.569, 6.354, 10.419], [1.578, 6.349, 10.454], [3.152, 3.625, 10.477], [-1.531, 0.919, 11.474], [-6.289, 3.61, 11.463], [-3.138, 3.615, 11.498], [-0.016, 3.64, 11.462], [-1.54, 6.382, 11.468], [1.561, 6.34, 11.495], [3.128, 3.622, 11.517], [1.452, 1.997, 12.996], [5.409, 5.444, 13.078], [-1.443, 2.826, 13.104], [3.041, 6.475, 13.464], [-3.752, 3.849, 13.521], [1.006, 4.683, 13.069], [0.458, 7.374, 13.072], [-1.988, 5.501, 13.168], [-0.18, 1.612, 13.558], [4.098, 5.259, 14.345], [1.991, 3.441, 13.9], [-5.383, 3.451, 13.902], [-2.744, 2.551, 14.358], [-3.185, 5.277, 14.454], [-1.2, 7.056, 13.585], [-0.67, 4.346, 13.573], [1.43, 6.168, 13.99], [-1.661, 1.35, 15.145], [3.345, 3.698, 15.156], [1.31, 1.87, 15.439], [-0.493, 5.788, 15.973], [-3.017, 6.716, 16.927], [-2.491, 3.978, 16.925], [2.195, 4.889, 16.439], [-5.119, 4.892, 16.45], [-4.628, 2.177, 16.449], [0.025, 3.068, 15.995], [-7.307, 3.056, 16.01], [-1.978, 1.266, 16.956], [1.006, 6.043, 17.192], [-1.308, 6.997, 17.124], [-0.793, 4.348, 17.096], [3.792, 5.136, 17.997], [-3.561, 5.156, 17.86], [-3.28, 2.469, 17.708], [1.699, 3.495, 17.754], [-5.647, 3.394, 17.722], [-0.271, 1.632, 17.159], [-2.253, 5.459, 19.493], [2.97, 3.642, 19.038], [-4.38, 3.649, 19.03], [0.277, 4.536, 18.53], [0.815, 1.812, 18.566], [-6.543, 1.806, 18.531], [-1.724, 2.742, 19.492], [-1.211, 0.014, 19.475], [-3.871, 0.913, 19.054], [-0.537, 5.777, 19.7], [-3.37, 6.622, 20.451], [-2.799, 3.969, 20.46], [1.747, 4.844, 20.448], [-5.535, 4.744, 20.374], [-4.986, 2.032, 20.381], [-0.032, 3.067, 19.756], [-7.363, 3.056, 19.716], [-2.492, 1.18, 20.235]]}}, {"contact_face": "(311)", "contact_strains_percent": [-1.9, -6.1], "area_angstrom2": 51.4, "formula": "H37Al30Ga25N54Pd37", "electron_barrier_eV": 1.53, "hole_barrier_eV": 2.65, "interface_energy_J_per_m2": 1.02, "rough_electron_barrier_at_the_opposite_face_eV": 1.77, "k_mesh": [4, 4, 1], "largest_force_eV_per_angstrom": 0.085, "relaxation_settled": true, "thickest_mixed_layer_angstrom": 1.2, "contact_atoms": 74, "contact_atoms_over_3.6_angstrom_from_the_semiconductors": 47, "structure_from_the_learned_potential": {"lattice_angstrom": [[-3.145, 5.448, 0.0], [-6.291, -5.448, 0.0], [0.162, 3.58, 36.938]], "species": ["H", "H", "Pd", "Pd", "Pd", "Pd", "H", "H", "H", "H", "Pd", "Pd", "Pd", "Pd", "H", "H", "H", "H", "Pd", "Pd", "Pd", "Pd", "Al", "Al", "Al", "Al", "Al", "Al", "N", "N", "N", "N", "N", "N", "Ga", "Ga", "Ga", "Ga", "Ga", "Ga", "N", "N", "N", "N", "N", "N", "Al", "Al", "Al", "Al", "Al", "Al", "N", "N", "N", "N", "N", "N", "Ga", "Ga", "Ga", "Ga", "Ga", "Ga", "N", "N", "N", "N", "N", "N", "Al", "Al", "Al", "Al", "Al", "Al", "N", "N", "N", "N", "N", "N", "Ga", "Ga", "Ga", "Ga", "Ga", "Ga", "N", "N", "N", "N", "N", "N", "Al", "Al", "Al", "Al", "Al", "Al", "N", "N", "N", "N", "N", "N", "Ga", "Ga", "Ga", "Ga", "Ga", "Ga", "N", "N", "N", "N", "N", "N", "Al", "Al", "Al", "Al", "Al", "Al", "N", "N", "N", "N", "N", "N", "H", "H", "H", "H", "Pd", "Ga", "H", "H", "H", "H", "H", "Pd", "Pd", "Pd", "Pd", "H", "H", "Pd", "Pd", "Pd", "Pd", "H", "H", "H", "H", "Pd", "Pd", "Pd", "Pd", "H", "H", "H", "H", "Pd", "Pd", "Pd", "Pd", "H", "H", "H", "H", "Pd", "Pd", "Pd", "Pd", "H", "H", "H", "H", "Pd", "Pd", "Pd", "Pd"], "cartesian_positions_angstrom": [[-5.531, -0.595, -15.786], [-3.976, 4.745, -15.624], [-3.263, 3.066, -15.187], [-4.14, 0.413, -15.138], [-8.652, 0.356, -15.118], [-4.664, -2.314, -15.115], [-2.194, 1.494, -14.669], [-7.95, -1.437, -14.749], [-3.143, -1.245, -14.844], [-7.199, 1.437, -14.949], [-1.721, -0.357, -14.009], [-7.165, -2.879, -13.875], [-6.408, -0.257, -13.141], [-5.425, 2.364, -13.05], [-5.764, -2.044, -12.88], [-4.809, 0.6, -12.807], [-6.239, -4.959, -12.367], [-4.517, 3.829, -12.706], [-8.935, -1.163, -12.602], [-2.986, 1.524, -12.531], [-3.99, -1.098, -12.582], [-8.121, 1.73, -12.664], [-6.302, -0.011, -10.573], [-4.705, 2.688, -10.536], [-1.623, 2.725, -10.554], [-9.392, -0.001, -10.421], [-3.156, 0.015, -10.457], [-4.695, -2.707, -10.443], [-1.546, 0.904, -9.952], [-6.318, -1.829, -9.966], [-3.107, -1.816, -9.907], [-4.749, 0.892, -9.902], [-7.832, 0.909, -9.88], [-3.17, 3.622, -9.874], [-4.731, 0.904, -7.927], [-6.301, -1.816, -7.958], [-3.152, 3.621, -7.901], [-1.566, 0.912, -7.931], [-3.131, -1.816, -7.915], [-7.847, 0.906, -7.906], [-4.721, -2.714, -7.294], [-3.142, 0.006, -7.293], [-3.144, 5.448, -7.283], [-7.858, -2.728, -7.284], [-6.287, -0.016, -7.273], [-4.721, 2.713, -7.264], [-6.288, -0.006, -5.372], [-4.718, 2.72, -5.366], [-4.719, -2.721, -5.382], [-3.143, 0.002, -5.38], [-7.859, -2.726, -5.377], [0.001, 0.0, -5.376], [-7.863, 0.908, -4.819], [-3.146, -1.815, -4.817], [-6.291, -1.82, -4.812], [-4.717, 0.903, -4.812], [-3.143, 3.63, -4.816], [-1.572, 0.906, -4.816], [-7.864, 0.908, -2.846], [-3.145, -1.816, -2.846], [-6.291, -1.816, -2.846], [-4.718, 0.908, -2.846], [-3.145, 3.632, -2.846], [-1.573, 0.908, -2.846], [-6.291, 0.0, -2.178], [-4.718, 2.724, -2.178], [-4.718, -2.724, -2.178], [-3.145, 0.0, -2.178], [-7.864, -2.724, -2.178], [0.0, 0.0, -2.178], [-6.291, 0.0, -0.286], [-4.718, 2.724, -0.286], [-4.718, -2.724, -0.286], [-3.145, 0.0, -0.286], [-7.864, -2.724, -0.286], [0.0, 0.0, -0.286], [-7.864, 0.908, 0.286], [-3.145, -1.816, 0.286], [-6.291, -1.816, 0.286], [-4.718, 0.908, 0.286], [-3.145, 3.632, 0.286], [-1.573, 0.908, 0.286], [-7.864, 0.908, 2.252], [-3.145, -1.816, 2.252], [-6.291, -1.816, 2.252], [-4.718, 0.908, 2.252], [-3.145, 3.632, 2.252], [-1.573, 0.908, 2.252], [-6.291, 0.0, 2.919], [-4.718, 2.724, 2.919], [-4.718, -2.724, 2.919], [-3.145, 0.0, 2.919], [-7.864, -2.724, 2.919], [0.0, 0.0, 2.919], [-6.292, 0.001, 4.809], [-4.716, 2.725, 4.802], [-4.717, -2.726, 4.81], [-3.143, 0.001, 4.807], [-7.862, -2.723, 4.807], [0.001, 0.001, 4.808], [-7.865, 0.905, 5.393], [-3.141, -1.816, 5.392], [-6.291, -1.817, 5.39], [-4.717, 0.911, 5.392], [-3.147, 3.63, 5.392], [-1.573, 0.91, 5.392], [-3.14, -1.819, 7.341], [-4.721, 0.917, 7.342], [-6.286, -1.813, 7.342], [-1.571, 0.911, 7.344], [-3.151, 3.634, 7.342], [-7.868, 0.902, 7.354], [-4.712, -2.72, 8.005], [-6.282, 0.002, 8.013], [-3.15, 0.001, 8.016], [-0.014, -0.009, 8.027], [-1.579, 2.73, 8.028], [-4.713, 2.728, 8.061], [-3.155, -0.0, 9.88], [-4.713, -2.771, 9.887], [-6.321, 0.023, 9.901], [-1.59, 2.743, 9.906], [-9.402, 0.005, 9.922], [-4.687, 2.747, 9.952], [-7.863, 0.908, 10.407], [-6.273, -1.82, 10.402], [-1.59, 0.909, 10.433], [-3.153, -1.809, 10.469], [-4.715, 0.909, 10.471], [-3.132, 3.639, 10.584], [-6.249, -1.833, 11.434], [-1.582, 0.907, 11.466], [-3.181, -1.806, 11.5], [-4.738, 0.895, 11.504], [-8.065, 0.688, 12.576], [-3.021, 3.929, 12.569], [-6.741, -0.562, 12.796], [-6.314, -3.795, 12.904], [-6.556, 1.933, 13.433], [-1.973, 1.99, 13.549], [-2.63, -0.658, 13.586], [-6.955, -2.214, 13.579], [-5.1, 3.121, 13.717], [-1.139, 0.374, 13.754], [-5.684, 0.353, 13.876], [-4.29, 1.529, 14.06], [-4.966, -1.337, 14.32], [-4.488, -3.031, 14.833], [-2.876, 2.31, 15.019], [-3.484, -0.436, 15.148], [-8.268, -0.359, 15.159], [-6.834, 0.474, 16.1], [-7.542, -2.126, 16.088], [-3.146, -2.34, 15.955], [-2.06, 0.556, 15.999], [-5.952, -1.147, 16.435], [-6.791, -3.82, 16.363], [-5.287, 1.632, 16.379], [-4.357, 4.311, 16.505], [-9.144, -0.071, 16.814], [-3.765, 2.566, 17.287], [-5.336, -2.94, 17.358], [-4.474, -0.228, 17.382], [-2.059, 3.548, 17.77], [-2.932, 0.867, 17.703], [-7.644, 0.855, 17.755], [-3.69, -1.89, 17.738], [-2.012, -1.033, 18.234], [-6.139, 1.688, 18.776], [-1.504, 1.915, 18.651], [-6.893, -0.988, 18.833], [-4.531, 2.816, 19.071], [-5.325, 0.087, 19.095], [-0.621, 0.082, 19.098], [-6.06, -2.649, 19.149], [-4.594, -1.744, 20.103], [-5.558, -4.568, 20.05], [-3.778, 0.967, 20.107], [-3.353, 4.06, 20.094], [-6.857, 2.041, 20.499], [-7.732, -0.687, 20.473], [-3.028, -0.69, 20.436], [-2.227, 2.034, 20.38]]}, "structure_relaxed_in_r2scan": {"lattice_angstrom": [[-3.145, 5.448, 0.0], [-6.291, -5.448, 0.0], [0.125, 3.569, 36.974]], "species": ["H", "H", "Pd", "Pd", "Pd", "Pd", "H", "H", "H", "H", "Pd", "Pd", "Pd", "Pd", "H", "H", "H", "H", "Pd", "Pd", "Pd", "Pd", "Al", "Al", "Al", "Al", "Al", "Al", "N", "N", "N", "N", "N", "N", "Ga", "Ga", "Ga", "Ga", "Ga", "Ga", "N", "N", "N", "N", "N", "N", "Al", "Al", "Al", "Al", "Al", "Al", "N", "N", "N", "N", "N", "N", "Ga", "Ga", "Ga", "Ga", "Ga", "Ga", "N", "N", "N", "N", "N", "N", "Al", "Al", "Al", "Al", "Al", "Al", "N", "N", "N", "N", "N", "N", "Ga", "Ga", "Ga", "Ga", "Ga", "Ga", "N", "N", "N", "N", "N", "N", "Al", "Al", "Al", "Al", "Al", "Al", "N", "N", "N", "N", "N", "N", "Ga", "Ga", "Ga", "Ga", "Ga", "Ga", "N", "N", "N", "N", "N", "N", "Al", "Al", "Al", "Al", "Al", "Al", "N", "N", "N", "N", "N", "N", "H", "H", "H", "H", "Pd", "Ga", "H", "H", "H", "H", "H", "Pd", "Pd", "Pd", "Pd", "H", "H", "Pd", "Pd", "Pd", "Pd", "H", "H", "H", "H", "Pd", "Pd", "Pd", "Pd", "H", "H", "H", "H", "Pd", "Pd", "Pd", "Pd", "H", "H", "H", "H", "Pd", "Pd", "Pd", "Pd", "H", "H", "H", "H", "Pd", "Pd", "Pd", "Pd"], "cartesian_positions_angstrom": [[-5.457, -0.512, -16.041], [-3.964, 4.828, -15.743], [-3.16, 3.084, -15.166], [-4.118, 0.47, -15.152], [-8.57, 0.39, -15.148], [-4.58, -2.298, -15.177], [-1.974, 1.581, -14.725], [-7.795, -1.431, -14.87], [-3.06, -1.14, -14.963], [-7.125, 1.456, -14.996], [-1.616, -0.33, -14.051], [-7.046, -2.827, -13.924], [-6.386, -0.23, -13.1], [-5.292, 2.432, -13.043], [-5.634, -1.95, -12.908], [-4.812, 0.669, -13.105], [-6.083, -4.885, -12.338], [-5.286, 4.144, -12.566], [-8.862, -1.075, -12.635], [-2.845, 1.604, -12.554], [-3.915, -0.979, -12.656], [-7.999, 1.827, -12.707], [-6.318, -0.029, -10.575], [-4.726, 2.67, -10.549], [-1.642, 2.708, -10.568], [-9.397, -0.023, -10.429], [-3.165, -0.001, -10.476], [-4.708, -2.732, -10.444], [-1.552, 0.883, -9.934], [-6.33, -1.85, -9.957], [-3.129, -1.833, -9.882], [-4.758, 0.873, -9.904], [-7.845, 0.888, -9.856], [-3.191, 3.6, -9.874], [-4.739, 0.892, -7.943], [-6.311, -1.829, -7.971], [-3.165, 3.608, -7.918], [-1.573, 0.899, -7.947], [-3.143, -1.828, -7.926], [-7.855, 0.893, -7.909], [-4.733, -2.726, -7.282], [-3.15, -0.003, -7.284], [-3.153, 5.434, -7.274], [-7.87, -2.738, -7.281], [-6.293, -0.029, -7.266], [-4.731, 2.7, -7.258], [-6.293, -0.014, -5.377], [-4.725, 2.712, -5.372], [-4.727, -2.728, -5.385], [-3.15, -0.005, -5.386], [-7.866, -2.732, -5.384], [-0.006, -0.008, -5.379], [-7.867, 0.902, -4.81], [-3.152, -1.821, -4.809], [-6.298, -1.826, -4.804], [-4.723, 0.897, -4.804], [-3.15, 3.624, -4.808], [-1.578, 0.901, -4.808], [-7.864, 0.908, -2.846], [-3.145, -1.816, -2.846], [-6.291, -1.816, -2.846], [-4.718, 0.908, -2.846], [-3.145, 3.632, -2.846], [-1.573, 0.908, -2.846], [-6.291, 0.0, -2.178], [-4.718, 2.724, -2.178], [-4.718, -2.724, -2.178], [-3.145, 0.0, -2.178], [-7.864, -2.724, -2.178], [0.0, 0.0, -2.178], [-6.291, 0.0, -0.286], [-4.718, 2.724, -0.286], [-4.718, -2.724, -0.286], [-3.145, 0.0, -0.286], [-7.864, -2.724, -0.286], [0.0, 0.0, -0.286], [-7.864, 0.908, 0.286], [-3.145, -1.816, 0.286], [-6.291, -1.816, 0.286], [-4.718, 0.908, 0.286], [-3.145, 3.632, 0.286], [-1.573, 0.908, 0.286], [-7.864, 0.908, 2.252], [-3.145, -1.816, 2.252], [-6.291, -1.816, 2.252], [-4.718, 0.908, 2.252], [-3.145, 3.632, 2.252], [-1.573, 0.908, 2.252], [-6.291, 0.0, 2.919], [-4.718, 2.724, 2.919], [-4.718, -2.724, 2.919], [-3.145, 0.0, 2.919], [-7.864, -2.724, 2.919], [0.0, 0.0, 2.919], [-6.294, -0.006, 4.813], [-4.718, 2.719, 4.807], [-4.719, -2.732, 4.814], [-3.145, -0.004, 4.81], [-7.865, -2.729, 4.81], [-0.0, -0.005, 4.813], [-7.866, 0.9, 5.392], [-3.143, -1.822, 5.387], [-6.294, -1.824, 5.386], [-4.718, 0.905, 5.388], [-3.148, 3.624, 5.388], [-1.575, 0.903, 5.389], [-3.14, -1.831, 7.342], [-4.722, 0.903, 7.343], [-6.288, -1.826, 7.344], [-1.571, 0.899, 7.346], [-3.152, 3.622, 7.346], [-7.868, 0.89, 7.362], [-4.712, -2.73, 7.996], [-6.28, -0.014, 8.004], [-3.15, -0.012, 8.011], [-0.015, -0.021, 8.016], [-1.579, 2.716, 8.019], [-4.716, 2.713, 8.048], [-3.156, -0.02, 9.883], [-4.718, -2.797, 9.889], [-6.33, 0.006, 9.902], [-1.599, 2.728, 9.91], [-9.4, -0.014, 9.925], [-4.685, 2.731, 9.949], [-7.866, 0.886, 10.391], [-6.278, -1.84, 10.383], [-1.591, 0.892, 10.417], [-3.155, -1.832, 10.45], [-4.717, 0.891, 10.452], [-3.136, 3.623, 10.562], [-6.276, -1.849, 11.416], [-1.576, 0.878, 11.449], [-3.16, -1.834, 11.481], [-4.747, 0.875, 11.483], [-8.047, 0.621, 12.63], [-3.056, 3.953, 12.591], [-6.626, -0.509, 12.761], [-6.273, -3.792, 12.98], [-6.512, 1.89, 13.414], [-1.916, 2.053, 13.556], [-2.612, -0.595, 13.596], [-6.959, -2.147, 13.552], [-5.141, 3.173, 13.736], [-1.144, 0.424, 13.799], [-5.635, 0.391, 13.91], [-4.325, 1.6, 13.993], [-4.969, -1.274, 14.503], [-4.505, -3.018, 14.814], [-2.886, 2.382, 15.013], [-3.458, -0.415, 15.243], [-8.247, -0.323, 15.206], [-6.835, 0.423, 16.076], [-7.817, -2.295, 15.992], [-3.216, -2.382, 15.943], [-1.885, 0.462, 15.847], [-5.917, -1.122, 16.484], [-6.799, -3.791, 16.35], [-5.287, 1.66, 16.407], [-4.339, 4.326, 16.579], [-9.094, -0.052, 16.813], [-3.781, 2.557, 17.32], [-5.394, -2.85, 17.406], [-4.379, -0.111, 16.955], [-2.032, 3.557, 17.783], [-2.925, 0.878, 17.748], [-7.668, 0.862, 17.767], [-3.655, -1.907, 17.789], [-2.167, -0.788, 18.182], [-6.221, 1.814, 18.529], [-1.458, 2.027, 18.649], [-6.935, -0.739, 18.679], [-4.48, 2.804, 19.156], [-5.352, 0.115, 19.097], [-0.6, 0.095, 19.147], [-6.052, -2.636, 19.163], [-4.622, -1.64, 20.084], [-5.573, -4.602, 20.076], [-3.834, 0.992, 20.08], [-3.432, 4.081, 20.136], [-6.84, 2.046, 20.484], [-7.683, -0.673, 20.486], [-3.034, -0.661, 20.374], [-2.16, 2.041, 20.426]]}}, {"contact_face": "(111)", "contact_strains_percent": [-4.3, -4.3], "area_angstrom2": 60.0, "formula": "H47Al35Ga28N63Pd45", "electron_barrier_eV": 1.92, "hole_barrier_eV": 2.26, "interface_energy_J_per_m2": 0.8, "rough_electron_barrier_at_the_opposite_face_eV": 1.88, "k_mesh": [4, 4, 1], "largest_force_eV_per_angstrom": 0.071, "relaxation_settled": true, "thickest_mixed_layer_angstrom": 0.0, "contact_atoms": 92, "contact_atoms_over_3.6_angstrom_from_the_semiconductors": 59, "structure_from_the_learned_potential": {"lattice_angstrom": [[6.291, 5.448, 0.0], [-7.864, 2.724, 0.0], [2.872, 2.189, 37.065]], "species": ["Pd", "Pd", "Pd", "Pd", "Pd", "Pd", "Pd", "Pd", "Pd", "H", "H", "H", "H", "H", "H", "H", "H", "H", "Pd", "Pd", "Pd", "Pd", "Pd", "Pd", "Pd", "Pd", "Pd", "H", "Al", "Al", "Al", "Al", "Al", "Al", "Al", "N", "N", "N", "N", "N", "N", "N", "Ga", "Ga", "Ga", "Ga", "Ga", "Ga", "Ga", "N", "N", "N", "N", "N", "N", "N", "Al", "Al", "Al", "Al", "Al", "Al", "Al", "N", "N", "N", "N", "N", "N", "N", "Ga", "Ga", "Ga", "Ga", "Ga", "Ga", "Ga", "N", "N", "N", "N", "N", "N", "N", "Al", "Al", "Al", "Al", "Al", "Al", "Al", "N", "N", "N", "N", "N", "N", "N", "Ga", "Ga", "Ga", "Ga", "Ga", "Ga", "Ga", "N", "N", "N", "N", "N", "N", "N", "Al", "Al", "Al", "Al", "Al", "Al", "Al", "N", "N", "N", "N", "N", "N", "N", "Ga", "Ga", "Ga", "Ga", "Ga", "Ga", "Ga", "N", "N", "N", "N", "N", "N", "N", "Al", "Al", "Al", "Al", "Al", "Al", "Al", "N", "N", "N", "N", "N", "N", "N", "H", "H", "H", "H", "H", "H", "H", "H", "Pd", "H", "H", "Pd", "H", "H", "Pd", "Pd", "Pd", "Pd", "Pd", "Pd", "Pd", "H", "H", "H", "H", "H", "H", "H", "Pd", "Pd", "Pd", "Pd", "Pd", "Pd", "Pd", "Pd", "Pd", "H", "H", "H", "H", "H", "H", "H", "H", "H", "Pd", "Pd", "Pd", "Pd", "Pd", "Pd", "Pd", "Pd", "Pd", "H", "H", "H", "H", "H", "H", "H", "H", "H"], "cartesian_positions_angstrom": [[-1.481, 0.863, -15.468], [-4.579, 4.463, -15.23], [0.092, 5.385, -15.855], [-1.999, 3.567, -15.922], [-2.453, 6.257, -15.18], [2.726, 4.497, -15.451], [0.62, 2.67, -15.476], [-4.144, 1.788, -15.922], [-6.681, 2.622, -15.178], [1.631, 1.515, -14.429], [-3.45, 3.127, -14.881], [3.727, 3.38, -14.387], [3.197, 6.009, -13.687], [5.869, 5.202, -13.693], [-1.076, 2.441, -13.738], [1.088, 4.266, -13.713], [0.5, 7.016, -13.691], [-1.567, 5.189, -13.742], [-3.094, 4.835, -12.815], [2.119, 3.061, -12.894], [-5.206, 3.036, -12.828], [4.23, 4.841, -12.843], [-2.628, 2.157, -12.943], [0.034, 1.261, -12.831], [-0.518, 3.967, -12.901], [1.595, 5.768, -12.864], [-1.004, 6.68, -12.685], [-4.69, 4.562, -12.09], [0.003, 5.448, -10.547], [3.146, 5.441, -10.541], [0.001, 0.006, -10.523], [-1.575, 2.724, -10.571], [-3.138, 5.457, -10.434], [1.554, 2.713, -10.478], [-4.706, 2.706, -10.45], [-1.567, 6.36, -9.904], [1.577, 6.339, -9.917], [-0.008, 3.633, -9.936], [-1.578, 0.911, -9.933], [3.136, 3.634, -9.906], [-3.132, 3.623, -9.898], [-6.292, 3.625, -9.894], [-1.574, 0.909, -7.947], [3.145, 3.636, -7.923], [-3.138, 3.623, -7.921], [-6.295, 3.632, -7.917], [-1.566, 6.359, -7.917], [1.575, 6.346, -7.929], [-0.008, 3.631, -7.942], [-3.146, 5.445, -7.285], [-4.72, 2.72, -7.285], [1.57, 2.728, -7.287], [0.002, 5.443, -7.281], [3.151, 5.449, -7.282], [-1.569, 2.717, -7.279], [-0.006, 0.003, -7.279], [-4.718, 2.722, -5.379], [-3.144, 5.447, -5.379], [-1.569, 2.721, -5.376], [0.003, 5.446, -5.376], [-0.001, 0.001, -5.376], [1.573, 2.726, -5.381], [3.148, 5.448, -5.378], [-6.29, 3.633, -4.816], [3.146, 3.63, -4.816], [-3.146, 3.63, -4.816], [-1.572, 6.354, -4.815], [-1.573, 0.906, -4.81], [0.002, 3.631, -4.811], [1.574, 6.355, -4.813], [-6.291, 3.632, -2.846], [3.145, 3.632, -2.846], [-3.145, 3.632, -2.846], [-1.573, 6.356, -2.846], [-1.573, 0.908, -2.846], [0.0, 3.632, -2.846], [1.573, 6.356, -2.846], [-4.718, 2.724, -2.178], [-3.145, 5.448, -2.178], [-1.573, 2.724, -2.178], [0.0, 5.448, -2.178], [0.0, 0.0, -2.178], [1.573, 2.724, -2.178], [3.145, 5.448, -2.178], [-4.718, 2.724, -0.286], [-3.145, 5.448, -0.286], [-1.573, 2.724, -0.286], [0.0, 5.448, -0.286], [0.0, 0.0, -0.286], [1.573, 2.724, -0.286], [3.145, 5.448, -0.286], [-6.291, 3.632, 0.286], [3.145, 3.632, 0.286], [-3.145, 3.632, 0.286], [-1.573, 6.356, 0.286], [-1.573, 0.908, 0.286], [0.0, 3.632, 0.286], [1.573, 6.356, 0.286], [-6.291, 3.632, 2.252], [3.145, 3.632, 2.252], [-3.145, 3.632, 2.252], [-1.573, 6.356, 2.252], [-1.573, 0.908, 2.252], [0.0, 3.632, 2.252], [1.573, 6.356, 2.252], [-4.718, 2.724, 2.919], [-3.145, 5.448, 2.919], [-1.573, 2.724, 2.919], [0.0, 5.448, 2.919], [0.0, 0.0, 2.919], [1.573, 2.724, 2.919], [3.145, 5.448, 2.919], [-4.707, 2.729, 4.809], [-3.137, 5.446, 4.809], [-1.567, 2.728, 4.807], [0.006, 5.451, 4.81], [0.002, -0.005, 4.809], [1.577, 2.722, 4.809], [3.152, 5.448, 4.807], [-6.288, 3.625, 5.385], [3.152, 3.629, 5.381], [-3.135, 3.633, 5.398], [-1.568, 6.351, 5.398], [-1.567, 0.912, 5.387], [0.004, 3.633, 5.388], [1.58, 6.359, 5.385], [3.163, 3.626, 7.33], [-6.291, 3.622, 7.339], [-1.559, 0.916, 7.34], [1.576, 6.357, 7.34], [-0.003, 3.632, 7.339], [-3.145, 3.636, 7.369], [-1.578, 6.353, 7.362], [-4.724, 2.72, 8.025], [0.001, 0.004, 8.027], [1.58, 2.723, 7.992], [-3.15, 5.449, 8.041], [-1.567, 2.722, 8.041], [0.01, 5.442, 8.012], [3.158, 5.446, 8.003], [1.578, 2.723, 9.853], [3.163, 5.445, 9.868], [-4.677, 2.75, 9.92], [-1.569, 8.122, 9.922], [-1.617, 2.754, 9.944], [-0.024, 5.467, 9.904], [-3.106, 5.418, 9.971], [-1.556, 6.344, 10.46], [-3.162, 3.63, 10.51], [-6.299, 3.638, 10.422], [0.021, 3.625, 10.43], [1.595, 6.349, 10.407], [-1.561, 0.907, 10.467], [3.136, 3.638, 10.452], [-6.291, 3.651, 11.449], [0.052, 3.625, 11.458], [1.624, 6.343, 11.435], [-1.574, 0.909, 11.495], [3.1, 3.646, 11.48], [-1.547, 4.146, 12.651], [-3.218, 5.764, 12.874], [0.388, 5.941, 12.835], [-1.429, 5.976, 12.72], [-0.953, 7.683, 12.897], [-5.091, 3.918, 12.953], [-3.316, 3.902, 12.775], [4.226, 5.381, 13.298], [0.462, 1.945, 13.396], [-2.931, 1.315, 13.793], [-0.237, 0.367, 14.225], [-5.505, 2.212, 13.393], [-0.729, 3.164, 13.858], [1.325, 4.938, 13.921], [1.979, 2.11, 14.299], [4.02, 3.935, 14.27], [-3.241, 4.043, 14.542], [-1.484, 1.674, 14.725], [2.135, 3.779, 15.088], [-0.214, 4.94, 15.102], [1.835, 6.733, 15.159], [-2.166, 6.623, 15.092], [-0.355, 8.282, 15.371], [-6.659, 3.832, 16.881], [-4.089, 3.026, 15.773], [-1.464, 2.048, 16.47], [-2.452, 7.442, 16.834], [0.089, 6.634, 15.95], [2.773, 5.646, 16.377], [-4.54, 5.588, 16.816], [-2.021, 4.905, 15.573], [0.637, 3.817, 16.391], [1.634, 2.912, 17.74], [-3.836, 4.868, 18.239], [-0.956, 3.646, 17.535], [-0.563, 1.051, 17.765], [-5.882, 2.996, 18.23], [-3.303, 2.149, 17.285], [3.659, 4.55, 17.606], [-1.678, 6.666, 18.204], [1.222, 5.503, 17.69], [-1.013, 7.991, 19.392], [1.575, 7.177, 18.446], [4.192, 6.224, 19.026], [-3.119, 6.175, 19.424], [-0.563, 5.35, 18.425], [2.091, 4.412, 18.931], [-5.228, 4.37, 19.426], [-2.666, 3.579, 18.393], [-0.028, 2.604, 18.999], [-6.937, 4.268, 20.661], [-4.299, 3.432, 20.631], [-1.72, 2.317, 20.357], [-2.915, 7.974, 20.4], [-0.128, 7.122, 20.654], [2.547, 6.003, 20.302], [-4.804, 5.949, 20.708], [-1.945, 4.806, 19.654], [0.446, 4.047, 20.389]]}, "structure_relaxed_in_r2scan": {"lattice_angstrom": [[6.291, 5.448, 0.0], [-7.864, 2.724, 0.0], [2.81, 2.352, 37.08]], "species": ["Pd", "Pd", "Pd", "Pd", "Pd", "Pd", "Pd", "Pd", "Pd", "H", "H", "H", "H", "H", "H", "H", "H", "H", "Pd", "Pd", "Pd", "Pd", "Pd", "Pd", "Pd", "Pd", "Pd", "H", "Al", "Al", "Al", "Al", "Al", "Al", "Al", "N", "N", "N", "N", "N", "N", "N", "Ga", "Ga", "Ga", "Ga", "Ga", "Ga", "Ga", "N", "N", "N", "N", "N", "N", "N", "Al", "Al", "Al", "Al", "Al", "Al", "Al", "N", "N", "N", "N", "N", "N", "N", "Ga", "Ga", "Ga", "Ga", "Ga", "Ga", "Ga", "N", "N", "N", "N", "N", "N", "N", "Al", "Al", "Al", "Al", "Al", "Al", "Al", "N", "N", "N", "N", "N", "N", "N", "Ga", "Ga", "Ga", "Ga", "Ga", "Ga", "Ga", "N", "N", "N", "N", "N", "N", "N", "Al", "Al", "Al", "Al", "Al", "Al", "Al", "N", "N", "N", "N", "N", "N", "N", "Ga", "Ga", "Ga", "Ga", "Ga", "Ga", "Ga", "N", "N", "N", "N", "N", "N", "N", "Al", "Al", "Al", "Al", "Al", "Al", "Al", "N", "N", "N", "N", "N", "N", "N", "H", "H", "H", "H", "H", "H", "H", "H", "Pd", "H", "H", "Pd", "H", "H", "Pd", "Pd", "Pd", "Pd", "Pd", "Pd", "Pd", "H", "H", "H", "H", "H", "H", "H", "Pd", "Pd", "Pd", "Pd", "Pd", "Pd", "Pd", "Pd", "Pd", "H", "H", "H", "H", "H", "H", "H", "H", "H", "Pd", "Pd", "Pd", "Pd", "Pd", "Pd", "Pd", "Pd", "Pd", "H", "H", "H", "H", "H", "H", "H", "H", "H"], "cartesian_positions_angstrom": [[-1.483, 0.798, -15.503], [-4.593, 4.41, -15.199], [0.082, 5.324, -16.161], [-2.004, 3.518, -15.99], [-2.456, 6.206, -15.124], [2.684, 4.443, -15.483], [0.598, 2.623, -15.499], [-4.155, 1.71, -15.939], [-6.678, 2.573, -15.12], [1.562, 1.523, -14.41], [-3.444, 3.044, -14.976], [3.676, 3.392, -14.365], [3.09, 6.042, -13.8], [5.775, 5.148, -13.755], [-1.049, 2.462, -13.876], [1.048, 4.25, -13.759], [0.42, 7.043, -13.645], [-1.628, 5.18, -13.671], [-3.151, 4.832, -12.786], [2.092, 3.048, -12.944], [-5.222, 3.035, -12.774], [4.174, 4.871, -12.898], [-2.624, 2.172, -13.098], [0.007, 1.237, -12.844], [-0.538, 3.958, -12.93], [1.564, 5.779, -12.92], [-1.059, 6.665, -12.644], [-4.736, 4.594, -12.045], [0.016, 5.456, -10.558], [3.158, 5.442, -10.556], [0.018, 0.043, -10.524], [-1.58, 2.731, -10.61], [-3.124, 5.467, -10.427], [1.569, 2.732, -10.504], [-4.7, 2.722, -10.423], [-1.552, 6.384, -9.899], [1.592, 6.345, -9.91], [-0.007, 3.64, -9.938], [-1.574, 0.926, -9.934], [3.152, 3.643, -9.892], [-3.121, 3.631, -9.882], [-6.28, 3.652, -9.871], [-1.569, 0.92, -7.961], [3.151, 3.646, -7.931], [-3.125, 3.63, -7.924], [-6.288, 3.646, -7.917], [-1.555, 6.374, -7.925], [1.584, 6.349, -7.936], [-0.003, 3.638, -7.96], [-3.134, 5.455, -7.279], [-4.71, 2.724, -7.277], [1.574, 2.742, -7.274], [0.008, 5.449, -7.279], [3.16, 5.459, -7.272], [-1.557, 2.725, -7.27], [-0.001, 0.014, -7.272], [-4.713, 2.726, -5.381], [-3.14, 5.452, -5.381], [-1.565, 2.726, -5.379], [0.005, 5.45, -5.381], [0.001, 0.006, -5.378], [1.575, 2.732, -5.38], [3.153, 5.454, -5.379], [-6.286, 3.637, -4.81], [3.151, 3.636, -4.808], [-3.14, 3.635, -4.81], [-1.567, 6.36, -4.81], [-1.569, 0.912, -4.803], [0.004, 3.637, -4.804], [1.577, 6.358, -4.808], [-6.291, 3.632, -2.846], [3.145, 3.632, -2.846], [-3.145, 3.632, -2.846], [-1.573, 6.356, -2.846], [-1.573, 0.908, -2.846], [0.0, 3.632, -2.846], [1.573, 6.356, -2.846], [-4.718, 2.724, -2.178], [-3.145, 5.448, -2.178], [-1.573, 2.724, -2.178], [0.0, 5.448, -2.178], [0.0, 0.0, -2.178], [1.573, 2.724, -2.178], [3.145, 5.448, -2.178], [-4.718, 2.724, -0.286], [-3.145, 5.448, -0.286], [-1.573, 2.724, -0.286], [0.0, 5.448, -0.286], [0.0, 0.0, -0.286], [1.573, 2.724, -0.286], [3.145, 5.448, -0.286], [-6.291, 3.632, 0.286], [3.145, 3.632, 0.286], [-3.145, 3.632, 0.286], [-1.573, 6.356, 0.286], [-1.573, 0.908, 0.286], [0.0, 3.632, 0.286], [1.573, 6.356, 0.286], [-6.291, 3.632, 2.252], [3.145, 3.632, 2.252], [-3.145, 3.632, 2.252], [-1.573, 6.356, 2.252], [-1.573, 0.908, 2.252], [0.0, 3.632, 2.252], [1.573, 6.356, 2.252], [-4.718, 2.724, 2.919], [-3.145, 5.448, 2.919], [-1.573, 2.724, 2.919], [0.0, 5.448, 2.919], [0.0, 0.0, 2.919], [1.573, 2.724, 2.919], [3.145, 5.448, 2.919], [-4.715, 2.722, 4.813], [-3.142, 5.443, 4.813], [-1.574, 2.722, 4.812], [-0.001, 5.446, 4.814], [0.0, -0.005, 4.812], [1.572, 2.72, 4.811], [3.147, 5.445, 4.811], [-6.291, 3.627, 5.384], [3.147, 3.628, 5.381], [-3.144, 3.629, 5.396], [-1.573, 6.353, 5.394], [-1.571, 0.906, 5.387], [-0.001, 3.628, 5.386], [1.574, 6.352, 5.384], [3.161, 3.618, 7.335], [-6.292, 3.616, 7.342], [-1.562, 0.909, 7.345], [1.572, 6.35, 7.342], [-0.006, 3.625, 7.344], [-3.145, 3.631, 7.368], [-1.578, 6.345, 7.366], [-4.723, 2.714, 8.012], [-0.001, -0.005, 8.023], [1.578, 2.717, 7.991], [-3.15, 5.444, 8.038], [-1.57, 2.715, 8.032], [0.008, 5.435, 8.011], [3.154, 5.438, 7.996], [1.575, 2.711, 9.859], [3.157, 5.432, 9.866], [-4.675, 2.744, 9.914], [-1.571, 8.102, 9.925], [-1.619, 2.741, 9.941], [-0.031, 5.46, 9.91], [-3.102, 5.411, 9.973], [-1.559, 6.33, 10.473], [-3.16, 3.624, 10.491], [-6.298, 3.627, 10.41], [0.016, 3.614, 10.418], [1.593, 6.343, 10.391], [-1.57, 0.891, 10.444], [3.136, 3.626, 10.441], [-6.284, 3.636, 11.436], [0.038, 3.618, 11.448], [1.622, 6.352, 11.42], [-1.593, 0.882, 11.474], [3.111, 3.638, 11.468], [-1.548, 4.139, 12.65], [-3.139, 5.76, 12.892], [0.449, 5.927, 12.836], [-1.369, 5.943, 12.785], [-0.886, 7.677, 12.962], [-5.08, 3.916, 12.992], [-3.302, 3.892, 12.803], [4.516, 5.38, 13.417], [0.5, 1.93, 13.43], [-2.835, 1.28, 13.758], [-0.175, 0.334, 14.306], [-5.457, 2.194, 13.373], [-0.671, 3.144, 13.81], [1.353, 4.94, 13.96], [2.002, 2.098, 14.328], [4.05, 3.892, 14.283], [-3.231, 3.965, 14.515], [-1.393, 1.707, 14.673], [2.255, 3.805, 15.147], [-0.214, 4.877, 15.152], [2.019, 6.614, 14.904], [-2.194, 6.628, 15.146], [-0.178, 8.44, 15.336], [-6.679, 3.781, 16.907], [-4.11, 2.975, 15.737], [-1.48, 1.998, 16.427], [-2.488, 7.342, 16.892], [0.051, 6.612, 15.895], [2.771, 5.575, 16.337], [-4.579, 5.536, 16.82], [-2.015, 4.827, 15.582], [0.617, 3.768, 16.41], [1.466, 2.896, 17.933], [-3.863, 4.882, 18.24], [-1.028, 3.762, 17.313], [-0.64, 0.868, 17.65], [-5.912, 2.995, 18.335], [-3.33, 2.254, 17.191], [3.619, 4.777, 17.785], [-1.73, 6.665, 18.356], [0.828, 5.849, 17.368], [-1.037, 8.007, 19.423], [1.577, 7.168, 18.35], [4.194, 6.191, 18.958], [-3.141, 6.149, 19.488], [-0.556, 5.347, 18.449], [2.082, 4.42, 18.966], [-5.246, 4.376, 19.442], [-2.669, 3.582, 18.321], [-0.047, 2.62, 19.007], [-6.919, 4.498, 20.325], [-4.501, 3.557, 20.863], [-1.671, 2.36, 20.181], [-2.903, 8.051, 20.557], [-0.255, 7.257, 20.83], [2.436, 6.056, 19.969], [-4.785, 6.057, 20.663], [-1.955, 4.81, 19.621], [0.471, 4.176, 20.339]]}}, {"contact_face": "(311)", "contact_strains_percent": [-1.9, -6.1], "area_angstrom2": 51.4, "formula": "H36Al30Ga24N54Pd36", "electron_barrier_eV": 2.34, "hole_barrier_eV": 1.85, "interface_energy_J_per_m2": 0.91, "rough_electron_barrier_at_the_opposite_face_eV": 1.62, "k_mesh": [6, 4, 1], "largest_force_eV_per_angstrom": 0.076, "relaxation_settled": true, "thickest_mixed_layer_angstrom": 0.0, "contact_atoms": 72, "contact_atoms_over_3.6_angstrom_from_the_semiconductors": 45, "structure_from_the_learned_potential": {"lattice_angstrom": [[4.718, 2.724, 0.0], [-4.718, 8.172, 0.0], [-4.132, 2.643, 36.209]], "species": ["H", "H", "H", "H", "Pd", "Pd", "Pd", "Pd", "H", "H", "H", "Pd", "H", "Pd", "Pd", "Pd", "Pd", "Pd", "H", "H", "H", "H", "Pd", "Pd", "Al", "Al", "Al", "Al", "Al", "Al", "N", "N", "N", "N", "N", "N", "Ga", "Ga", "Ga", "Ga", "Ga", "Ga", "N", "N", "N", "N", "N", "N", "Al", "Al", "Al", "Al", "Al", "Al", "N", "N", "N", "N", "N", "N", "Ga", "Ga", "Ga", "Ga", "Ga", "Ga", "N", "N", "N", "N", "N", "N", "Al", "Al", "Al", "Al", "Al", "Al", "N", "N", "N", "N", "N", "N", "Ga", "Ga", "Ga", "Ga", "Ga", "Ga", "N", "N", "N", "N", "N", "N", "Al", "Al", "Al", "Al", "Al", "Al", "N", "N", "N", "N", "N", "N", "Ga", "Ga", "Ga", "Ga", "Ga", "Ga", "N", "N", "N", "N", "N", "N", "Al", "Al", "Al", "Al", "Al", "Al", "N", "N", "N", "N", "N", "N", "H", "H", "H", "H", "Pd", "Pd", "H", "H", "H", "H", "H", "H", "H", "Pd", "Pd", "Pd", "Pd", "Pd", "Pd", "H", "Pd", "Pd", "Pd", "Pd", "H", "H", "H", "H", "Pd", "Pd", "Pd", "Pd", "H", "H", "H", "H", "Pd", "Pd", "Pd", "Pd", "H", "H", "H", "H", "Pd", "Pd", "Pd", "Pd"], "cartesian_positions_angstrom": [[-0.637, 1.127, -15.904], [1.675, 2.515, -16.035], [0.608, 7.003, -15.75], [-1.486, 5.568, -15.701], [-0.016, 2.991, -15.26], [2.402, 4.206, -15.331], [-1.177, 7.246, -15.181], [0.986, 8.94, -15.16], [-3.132, 7.964, -14.82], [-0.844, 9.221, -14.841], [-1.408, 2.464, -14.089], [-2.452, 9.393, -13.831], [0.944, 3.926, -14.073], [2.268, 6.643, -13.681], [-0.12, 5.303, -13.096], [-0.123, 10.771, -13.036], [-0.113, 8.071, -12.652], [-2.496, 6.756, -12.645], [0.926, 1.17, -12.564], [2.95, 2.317, -12.516], [0.85, 6.622, -12.498], [-1.796, 5.132, -12.505], [-0.122, 2.61, -12.54], [2.209, 3.993, -12.572], [-4.716, 8.173, -10.536], [0.007, 5.439, -10.537], [-3.171, 5.483, -10.51], [-1.559, 8.13, -10.502], [3.142, 5.418, -10.461], [1.55, 2.743, -10.449], [1.574, 6.368, -9.964], [-3.132, 9.076, -9.96], [-0.018, 9.098, -9.905], [-1.559, 6.326, -9.899], [3.154, 3.609, -9.875], [-0.02, 3.649, -9.885], [1.57, 6.36, -7.95], [-3.141, 9.073, -7.947], [-0.004, 9.083, -7.923], [-1.57, 6.348, -7.923], [3.151, 3.625, -7.9], [-0.005, 3.638, -7.901], [1.569, 2.713, -7.285], [3.135, 5.45, -7.284], [-3.148, 5.444, -7.289], [-1.576, 8.169, -7.287], [-4.706, 8.173, -7.28], [0.009, 5.455, -7.28], [1.574, 8.17, -5.381], [-1.572, 8.171, -5.38], [3.142, 5.449, -5.376], [0.004, 5.451, -5.375], [0.006, -0.001, -5.375], [1.573, 2.718, -5.377], [0.0, 9.078, -4.818], [-3.143, 9.078, -4.813], [1.573, 6.357, -4.813], [-1.573, 6.355, -4.818], [3.145, 3.63, -4.82], [-0.0, 3.631, -4.819], [0.0, 9.08, -2.846], [-3.145, 9.08, -2.846], [1.573, 6.356, -2.846], [-1.573, 6.356, -2.846], [3.145, 3.632, -2.846], [0.0, 3.632, -2.846], [1.573, 8.172, -2.178], [-1.573, 8.172, -2.178], [3.145, 5.448, -2.178], [0.0, 5.448, -2.178], [0.0, 0.0, -2.178], [1.573, 2.724, -2.178], [1.573, 8.172, -0.286], [-1.573, 8.172, -0.286], [3.145, 5.448, -0.286], [0.0, 5.448, -0.286], [0.0, 0.0, -0.286], [1.573, 2.724, -0.286], [0.0, 9.08, 0.286], [-3.145, 9.08, 0.286], [1.573, 6.356, 0.286], [-1.573, 6.356, 0.286], [3.145, 3.632, 0.286], [0.0, 3.632, 0.286], [0.0, 9.08, 2.252], [-3.145, 9.08, 2.252], [1.573, 6.356, 2.252], [-1.573, 6.356, 2.252], [3.145, 3.632, 2.252], [0.0, 3.632, 2.252], [1.573, 8.172, 2.919], [-1.573, 8.172, 2.919], [3.145, 5.448, 2.919], [0.0, 5.448, 2.919], [0.0, 0.0, 2.919], [1.573, 2.724, 2.919], [1.574, 8.173, 4.811], [-1.572, 8.172, 4.812], [3.147, 5.447, 4.812], [0.002, 5.448, 4.813], [0.002, 0.001, 4.812], [1.575, 2.726, 4.81], [0.0, 9.08, 5.388], [-3.145, 9.083, 5.389], [1.575, 6.356, 5.389], [-1.572, 6.355, 5.386], [3.145, 3.631, 5.389], [0.002, 3.63, 5.39], [1.577, 6.357, 7.347], [1.572, 0.915, 7.347], [0.001, 9.082, 7.346], [0.005, 3.629, 7.349], [3.142, 3.631, 7.348], [-1.575, 6.356, 7.345], [0.001, 5.448, 8.006], [-4.718, 8.176, 8.01], [-1.575, 8.175, 8.009], [-1.569, 2.723, 8.014], [1.57, 8.171, 8.02], [1.573, 2.725, 8.038], [-0.034, 5.469, 9.894], [4.676, 2.756, 9.9], [-1.576, 8.132, 9.898], [3.158, 5.396, 9.907], [-3.109, 5.467, 9.918], [1.619, 2.748, 9.946], [1.582, 6.34, 10.413], [-0.009, 9.092, 10.411], [-1.569, 6.359, 10.462], [-0.0, 3.643, 10.434], [-3.148, 9.069, 10.438], [3.154, 3.636, 10.511], [1.605, 6.285, 11.437], [-0.043, 9.14, 11.436], [-0.024, 3.678, 11.46], [-3.15, 9.017, 11.466], [-1.553, 6.406, 12.705], [3.304, 3.55, 12.813], [0.206, 6.032, 12.944], [-2.093, 4.689, 12.943], [-3.304, 6.749, 12.946], [-0.941, 8.068, 12.994], [2.58, 1.9, 12.991], [-0.91, 2.565, 13.012], [1.489, 3.985, 13.15], [0.833, 7.75, 13.179], [0.862, 2.317, 13.394], [-1.572, 3.656, 14.215], [0.762, 5.084, 14.266], [-1.525, 9.06, 14.326], [-3.878, 7.711, 14.302], [3.834, 3.173, 14.458], [-1.595, 6.237, 15.493], [2.014, 3.085, 15.771], [-0.333, 1.642, 15.747], [0.738, 7.643, 15.825], [2.459, 4.719, 16.482], [0.257, 3.363, 16.388], [-3.362, 6.622, 15.65], [-1.099, 7.984, 15.795], [0.585, 5.113, 17.103], [-1.709, 3.675, 17.006], [-0.393, 9.966, 17.014], [-2.688, 8.511, 16.923], [0.232, 0.791, 17.367], [2.5, 2.11, 17.29], [-1.189, 5.551, 17.309], [1.184, 6.971, 17.475], [2.965, 3.945, 18.407], [0.677, 2.472, 18.294], [-2.77, 5.87, 18.302], [-0.5, 7.374, 18.389], [-2.338, 7.734, 18.701], [-0.054, 9.182, 18.716], [1.307, 4.122, 19.281], [-1.103, 2.906, 18.783], [-3.976, 8.063, 19.524], [-1.729, 9.578, 19.706], [-0.692, 4.492, 19.746], [1.6, 5.992, 19.834]]}, "structure_relaxed_in_r2scan": {"lattice_angstrom": [[4.718, 2.724, 0.0], [-4.718, 8.172, 0.0], [-4.115, 2.602, 36.215]], "species": ["H", "H", "H", "H", "Pd", "Pd", "Pd", "Pd", "H", "H", "H", "Pd", "H", "Pd", "Pd", "Pd", "Pd", "Pd", "H", "H", "H", "H", "Pd", "Pd", "Al", "Al", "Al", "Al", "Al", "Al", "N", "N", "N", "N", "N", "N", "Ga", "Ga", "Ga", "Ga", "Ga", "Ga", "N", "N", "N", "N", "N", "N", "Al", "Al", "Al", "Al", "Al", "Al", "N", "N", "N", "N", "N", "N", "Ga", "Ga", "Ga", "Ga", "Ga", "Ga", "N", "N", "N", "N", "N", "N", "Al", "Al", "Al", "Al", "Al", "Al", "N", "N", "N", "N", "N", "N", "Ga", "Ga", "Ga", "Ga", "Ga", "Ga", "N", "N", "N", "N", "N", "N", "Al", "Al", "Al", "Al", "Al", "Al", "N", "N", "N", "N", "N", "N", "Ga", "Ga", "Ga", "Ga", "Ga", "Ga", "N", "N", "N", "N", "N", "N", "Al", "Al", "Al", "Al", "Al", "Al", "N", "N", "N", "N", "N", "N", "H", "H", "H", "H", "Pd", "Pd", "H", "H", "H", "H", "H", "H", "H", "Pd", "Pd", "Pd", "Pd", "Pd", "Pd", "H", "Pd", "Pd", "Pd", "Pd", "H", "H", "H", "H", "Pd", "Pd", "Pd", "Pd", "H", "H", "H", "H", "Pd", "Pd", "Pd", "Pd", "H", "H", "H", "H", "Pd", "Pd", "Pd", "Pd"], "cartesian_positions_angstrom": [[-0.644, 1.295, -16.108], [1.694, 2.579, -16.108], [0.565, 7.126, -15.823], [-1.471, 5.667, -15.695], [0.059, 3.054, -15.272], [2.432, 4.349, -15.343], [-1.261, 7.364, -15.22], [0.944, 8.981, -15.141], [-3.169, 8.034, -14.776], [-0.935, 9.34, -14.768], [-1.374, 2.646, -14.204], [-2.487, 9.351, -13.679], [0.996, 4.128, -14.235], [2.232, 6.62, -13.557], [-0.132, 5.252, -13.152], [-0.144, 10.713, -13.059], [-0.162, 8.021, -12.691], [-2.516, 6.674, -12.683], [0.822, 1.115, -12.468], [2.95, 2.329, -12.418], [0.758, 6.586, -12.474], [-1.755, 5.128, -12.46], [-0.173, 2.555, -12.569], [2.172, 3.914, -12.613], [-4.711, 8.165, -10.529], [0.013, 5.425, -10.547], [-3.161, 5.469, -10.516], [-1.548, 8.115, -10.522], [3.154, 5.39, -10.482], [1.562, 2.728, -10.464], [1.586, 6.349, -9.962], [-3.119, 9.06, -9.949], [-0.008, 9.085, -9.897], [-1.549, 6.314, -9.89], [3.162, 3.594, -9.853], [-0.011, 3.635, -9.883], [1.578, 6.35, -7.966], [-3.133, 9.064, -7.959], [0.001, 9.076, -7.929], [-1.562, 6.341, -7.93], [3.155, 3.617, -7.903], [-0.0, 3.629, -7.913], [1.572, 2.704, -7.278], [3.141, 5.445, -7.276], [-3.142, 5.435, -7.286], [-1.569, 8.162, -7.28], [-4.7, 8.165, -7.27], [0.016, 5.446, -7.274], [1.575, 8.165, -5.384], [-1.571, 8.167, -5.38], [3.144, 5.446, -5.377], [0.007, 5.446, -5.377], [0.008, -0.005, -5.375], [1.574, 2.714, -5.378], [0.003, 9.074, -4.813], [-3.141, 9.075, -4.807], [1.575, 6.354, -4.807], [-1.571, 6.35, -4.814], [3.148, 3.627, -4.814], [0.002, 3.628, -4.813], [0.0, 9.08, -2.846], [-3.145, 9.08, -2.846], [1.573, 6.356, -2.846], [-1.573, 6.356, -2.846], [3.145, 3.632, -2.846], [0.0, 3.632, -2.846], [1.573, 8.172, -2.178], [-1.573, 8.172, -2.178], [3.145, 5.448, -2.178], [0.0, 5.448, -2.178], [0.0, 0.0, -2.178], [1.573, 2.724, -2.178], [1.573, 8.172, -0.286], [-1.573, 8.172, -0.286], [3.145, 5.448, -0.286], [0.0, 5.448, -0.286], [0.0, 0.0, -0.286], [1.573, 2.724, -0.286], [0.0, 9.08, 0.286], [-3.145, 9.08, 0.286], [1.573, 6.356, 0.286], [-1.573, 6.356, 0.286], [3.145, 3.632, 0.286], [0.0, 3.632, 0.286], [0.0, 9.08, 2.252], [-3.145, 9.08, 2.252], [1.573, 6.356, 2.252], [-1.573, 6.356, 2.252], [3.145, 3.632, 2.252], [0.0, 3.632, 2.252], [1.573, 8.172, 2.919], [-1.573, 8.172, 2.919], [3.145, 5.448, 2.919], [0.0, 5.448, 2.919], [0.0, 0.0, 2.919], [1.573, 2.724, 2.919], [1.574, 8.171, 4.813], [-1.572, 8.171, 4.814], [3.148, 5.446, 4.814], [0.002, 5.447, 4.815], [0.001, -0.0, 4.814], [1.574, 2.723, 4.813], [0.002, 9.079, 5.383], [-3.144, 9.08, 5.385], [1.576, 6.355, 5.383], [-1.572, 6.355, 5.383], [3.146, 3.63, 5.385], [0.003, 3.63, 5.385], [1.579, 6.353, 7.346], [1.575, 0.911, 7.348], [0.003, 9.08, 7.346], [0.007, 3.626, 7.35], [3.146, 3.628, 7.349], [-1.572, 6.354, 7.346], [0.004, 5.445, 8.0], [-4.714, 8.172, 8.007], [-1.571, 8.172, 8.004], [-1.566, 2.72, 8.01], [1.573, 8.168, 8.008], [1.578, 2.722, 8.025], [-0.038, 5.469, 9.894], [4.677, 2.753, 9.904], [-1.572, 8.121, 9.899], [3.159, 5.388, 9.908], [-3.1, 5.467, 9.907], [1.626, 2.748, 9.932], [1.583, 6.341, 10.396], [-0.003, 9.084, 10.394], [-1.566, 6.354, 10.458], [0.003, 3.638, 10.414], [-3.141, 9.07, 10.42], [3.158, 3.629, 10.509], [1.59, 6.315, 11.422], [-0.019, 9.109, 11.42], [-0.005, 3.653, 11.44], [-3.154, 9.047, 11.448], [-1.572, 6.388, 12.768], [3.238, 3.575, 12.875], [0.205, 6.045, 12.948], [-2.146, 4.674, 12.936], [-3.342, 6.745, 12.981], [-0.957, 8.068, 12.994], [2.544, 1.883, 13.003], [-0.901, 2.582, 12.983], [1.405, 3.946, 13.096], [0.805, 7.743, 13.191], [0.834, 2.274, 13.389], [-1.575, 3.643, 14.2], [0.764, 5.059, 14.25], [-1.548, 9.053, 14.314], [-3.916, 7.696, 14.32], [3.514, 3.402, 14.546], [-1.618, 6.217, 15.513], [2.06, 3.083, 15.765], [-0.288, 1.664, 15.772], [0.697, 7.655, 15.823], [2.368, 4.692, 16.737], [0.219, 3.352, 16.584], [-3.365, 6.632, 15.676], [-1.11, 7.99, 15.863], [0.569, 5.108, 17.124], [-1.732, 3.681, 17.04], [-0.367, 9.985, 17.05], [-2.654, 8.513, 16.924], [0.249, 0.808, 17.363], [2.534, 2.104, 17.295], [-1.236, 5.49, 17.177], [1.198, 6.906, 17.412], [2.976, 3.943, 18.408], [0.684, 2.489, 18.311], [-2.726, 5.918, 18.315], [-0.447, 7.422, 18.407], [-2.341, 7.748, 18.72], [-0.056, 9.244, 18.794], [1.314, 4.12, 19.342], [-1.072, 2.875, 18.904], [-3.951, 8.11, 19.554], [-1.695, 9.62, 19.771], [-0.686, 4.538, 19.785], [1.64, 5.986, 19.836]]}}], "notes_on_the_results": {"notes": ["at electron barriers under 0.21 eV the Fermi level is inside r²SCAN's own conduction band, whose electrons may hold the barrier up", "the search could add or remove atoms at the chemical potentials given, as if from a reservoir, and the interface energy includes what that gained; had the two crystals been their only source, with pure elements left over or the alloy's proportions shifted, the same cells would give 0.81 J/m², or less if those elements reacted in turn", "in cell 3 the thin contact has sheared, changed its structure or lost its order, as most atoms in its middle have left its crystal's sites, and the interface energy includes what that gained"]}, "run_times": ["structure search with the learned potential PET-MAD, 8 runs (94 to 218 atoms): 597 to 1,203 s each on 16 vCPUs (AMD EPYC, Intel Xeon).", "r²SCAN relaxation in our DFT code, 4 runs (180 to 218 atoms): 265 to 679 s each on 16 vCPUs (AMD EPYC, Intel Xeon).", "r²SCAN single point in our DFT code (216 atoms): 1,488 s on 16 vCPUs (AMD EPYC).", "r²SCAN single point in our DFT code, 3 runs (180 to 218 atoms): 142 to 296 s each on 16 vCPUs (AMD EPYC)."]}